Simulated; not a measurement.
{"film": "Mo5Si3", "face": "Mo₅Si₃(110)", "precursor": "Mo((CH3)3CN)2(N(CH3)2)2", "co_reactants": ["Si3H8"], "about": "A calculated cycle of thermal atomic layer deposition (ALD), in growth on one face of the film itself, so it says nothing of nucleation on another material. Its values are calculated, and use a measurement only where they say so. The precursor and the process may never have been tried, and volatility wasn't calculated. * marks an adsorbed species, (g) a gas and (s) a solid. Formulas show which atoms are joined, and no multiple bonds.", "caveat": "In rev-vdW-DF2's tests of this slab with Cl, CO and an adatom, a finer k-mesh than the energies' moved an energy of adsorption by up to 0.01 eV (0.7%), a wider cell (where the site was the same) by 0.010 eV (0.5%), and more held layers by 0.11 eV (5.8%), where the percentages are of those energies' mean size.", "series": ["Thermal ALD on Mo₅Si₃(110) with Si3H8, in which the metal's precursor changes", "Thermal ALD on Mo₅Si₃(110) from Mo((CH3)3CN)2(N(CH3)2)2, in which the co-reactant changes", "Thermal ALD from Mo((CH3)3CN)2(N(CH3)2)2 and Si3H8, in which the film or its face changes"], "conditions": "Mo((CH3)3CN)2(N(CH3)2)2 at 10 Pa for 2 s, then Si3H8 at 100 Pa for 10 s, each followed by 5 s in vacuum.", "method": {"slab": "The slab was cut from the crystal at rev-vdW-DF2's lattice (a = 9.661, c = 4.905 Å), and is 6.8 Å thick, with its lowest 39% of atoms held and Si outermost. In rev-vdW-DF2 it had the lowest surface energy of 18 endings of 3 low-index faces that aren't polar, each in its smallest cell, at chemical potentials midway between those of the film's equilibria with its two neighbouring solids.", "dft": "Plane-wave PAW DFT in our DFT code. Each adsorbed fragment and each step was calculated alone on a slab about 11 to 14 Å wide. Learned potentials proposed poses and paths, and rev-vdW-DF2 gave the structures and the adsorbates' harmonic vibrations. r²SCAN+rVV10, optB88-vdW and RPBE are single points on those. optB88-vdW is close kin to rev-vdW-DF2, so their agreement shows little. RPBE has no dispersion, and can leave a molecule unbound on those structures, which acts as a false barrier to its landing, so its kinetics means little for bulky precursors.", "network": "The steps were listed by rule: the loss of each ligand, the scissions of small fragments, chosen transfers of H and of ligands, and the ways to volatile products. A step outside that list may be faster. A metal complex or silane that any of our cycles doses is taken only in the pose in which it lands, even where a step makes it on the face. Some have a form that is lower by 0.2 to about 2 eV, so such a step can be far too slow. A larger ligand breaks down only by the one or two routes that a rough search with the learned potential PET-MAD found easiest, and takes H in one order. That choice matters: for one Ru precursor, adding other cycles' carbon fragments cut the growth 7 to 600 times, and the precursor's own deposition thousands of times.", "rates": "Harmonic transition-state theory, on the adsorbates' own modes less a saddle's lowest, with those under 50 cm⁻¹ raised to that, and ideal gases with their full entropy. There's no tunnelling, and equivalent paths count once. Diffusion and a molecule's landing in its adsorbed state are assumed to have no barrier. An atom joins or leaves a solid, with no barrier, as a bare adatom. On a flat face a lone one usually lies well above the solid, so the last ligand may leave more easily at a real step or island. A metal atom can also do so with one of the face's O, as at a kink, and in a further run with one halogen. Either can give etching, which may or may not be real. Where DFT's layers of a compound film's own elements, or of Al or Zn, gather into islands, atoms also pass straight between those and the solids, which can speed etching as well as growth, though a step's values are a lone adatom's. Other atoms first have to leave theirs.", "simulation": "Our own mean-field rate equations, with 15 sites a nm² and nothing fitted to measurements, ran from the clean face for up to 100 cycles. Residues can go on building up for thousands, so even a growth that isn't marked as still changing may later fall, or stop. By-products never return, one with a metal, Si or B but no C or H leaves no faster than its vapour pressure in that functional allows (where it isn't also a reactant, and the calculated solids and 100 Pa of O2 can make it up; RPBE's is often many powers of ten above the others', and can give false etching), and the face keeps its structure. In a cycle, residues stay on top and block the face, and a solid that their chemical potentials favour is only noted. The precursor was also run by itself, on the steps that all its cycles on this face share, and once more with its metal's carbides, nitrides, oxides and phosphides free to grow and one atomic layer of the film within reach. Any carbon of its own can also become graphite, with no barrier, in a third such run, and in no other. In those three its own O, and its N except on a nitride, are crowded as its other fragments are. No other solid has a surface of its own, so the model can miss the growth of an oxide that ends a real window. The cycles ended sooner only where they repeated exactly, or were very slow to integrate. Any others are marked as still changing if their deposit varied by over 5% plus 0.005 atoms a nm² in the last 30, unless they swing. A swing's mean can depend on the time steps. The metal and each calculated compound of the film's two elements can grow, with no barrier to nucleation or to mixing, though a bare metal atom reaches a compound only through its pure solid, and one atomic layer of the earlier film can react in each cycle, or in the whole of a reactant's run by itself. Many windows rest on that depth. Si or B that nothing takes up stays adsorbed, so its dose limits itself by assumption. Bare foreign adatoms that are under 1e-20 a site name no solid, unless the face also holds islands of them, or bare carbon chains.", "crowding": "A fragment's binding weakens as in DFT's layers of it, or of one with the same two or more atoms other than H, and steeply beyond the densest, which a small cell can make too sharp for a large ligand. Any other, and NH3, is raised by the layer's spreading pressure times its van der Waals footprint, and if it's volatile by at most its binding. Any attraction in DFT's layers is left out, unless single atoms gather into islands. A gas with a calculated vapour pressure counts as volatile above 1e-4 Pa, a sharp switch that can itself start or stop the growth. Only this cycle's own layers lend their curves, so another cycle on this face may crowd the same fragment differently. A molecule that may lie on top of the layer takes almost no room, so one that evaporates slowly can pile up past a layer. A metal complex's saddle is raised as its reactants are, and any other by the mean of its two sides. There are no hydrogen bonds between unlike species, so NH3 and H2O are hindered too much. In 5678 of our rev-vdW-DF2 calculations of a fragment or a saddle in a layer of another, made after this rule was chosen, the mean rise was 0.52 eV, and 0.80 eV by this rule, whose mean error was 0.50 eV (77% of the rises' mean size). 40% of those layers were of O, CO, Cl or F, and 75% on pure metals. A full layer can jam, since a step's products need their whole size in it, which can give a false lack of growth. Growth can be very sensitive to those sizes: making one residue 7% smaller cut one cycle's a hundredfold, and giving fragments that differ only in H their own sizes, in place of one, moved some onsets by over 200 K, in several functionals alike. The model also assumes that H crowds only H, that bare metal atoms crowd only each other, that a co-reactant's own O, N, halogen, Si, B, Al or Zn species crowd only each other (but for O beside a halide or oxide precursor), and that all the rest crowd each other. In DFT's layers those groups do crowd each other. The assumption stands in for a real layer's defects and for reactions on top of it, so the groups' amounts can add up to more than a real face holds. One further run has a single group. Where a layer was calculated in two cells, and its lone fragment binds more strongly in the wider one than in the narrower, that gain is left out, as is any smaller repulsion."}, "checks_against_measurements": ["This model missed our pass mark against published processes (70% of each outcome right, and temperatures within 50 K, better than guessing their median and 75% in order). So did an earlier version, whose cases guided its changes. It ran at its own doses, on flat faces, and is fitted to no case, but wasn't built blind to any. Growth counted, self-limited or not, at any temperature that the paper tried, unless one foreign solid stayed favoured. The figures are rev-vdW-DF2's. Its new cases are too few for a pass. Of 6 processes that grew the metal, it grew it in 3, but all of those are just old cases with one more dose. In 6 that grew an oxide or a nitride, it grew no metal, but nothing else either. For 7 precursors, its temperatures of decomposition were a mean 219 K from the published ones (42% of the absolute temperature; +162 K with its sign), or 120 K (23%; +40 K) if their carbon can become graphite, against 85 K for guessing their median. Many of the published ones are only upper bounds, and one is disputed. On the old cases, which are no test of the changes, it grew the metal in 19 of the 24 that did (RPBE in 4, and rev-vdW-DF2 in 2 if every adsorbate crowds every other), and wrongly in 3 of the 11 that didn't. It was off by 78 K (16%; +58 K) in 18 lowest reported temperatures of growth, against 47 K for guessing, and by 267 K (50%; +255 K) in 8 of decomposition, or 126 K (24%; +37 K) with graphite, against 86 K. Temperatures outside 50 to 650 °C count as those ends, and without graphite 9 of the 15 precursors didn't decompose below 650 °C. Most of the processes that grew the metal burn the ligands of Ru, Rh or Ir, and none confirms the model's growth from a chloride, or of a silicide or an aluminide.", "The model also missed our pass mark on published processes for Co, Cu, Ni, Pt, W and four nitrides, with no silicide or aluminide among them. They were listed beforehand, but the model was then changed after runs on closely related cycles, and a few weren't calculated. In rev-vdW-DF2 it grew the metal in 13 of 15 that did (7 if every adsorbate crowds every other, and 4 in RPBE), though two of those were only a Cu precursor's own decomposition. The count stayed at 13 until more of nitrogen's steps were added, which made it 14, but that came after these results had been seen, so the gain is no test. It grew the metal in just 2 of 12 more that had been set aside as poorer tests. It grew a conducting nitride in 2 of 10 that did, and only from 450 °C. Of 28 that gave an oxide, another nitride or nothing, it wrongly grew the conductor in 11 (4 with that crowding), and nothing in 14. With O₂ or O₃ as the only co-reactant, all 12 processes of Co, Cu, Ni and W really gave oxides, but it gave the metal in 7. It was off by a mean 122 K (23% of the absolute temperature; +89 K with its sign) in 11 lowest reported temperatures of growth, most of all on the nitrides, against 79 K for guessing their median. In 11 temperatures of decomposition, many only bounds and none on Cu or Ni, it was off by 264 K (51%; +264 K), or 135 K (26%; +84 K) with graphite, against 66 K. Those figures count as 650 °C the 2 that didn't grow below that, and the 7 that didn't decompose (1 with graphite).", "Against the tabulated enthalpies of 26 whole reactions of 12 precursors (halides, carbonyls and RuO₄), for each molecule of precursor, the mean absolute error was 1.57 eV (47% of the mean size) in rev-vdW-DF2, 1.59 (47%) in r²SCAN+rVV10, 1.94 (57%) in optB88-vdW and 1.76 (52%) in RPBE. Every one was too far uphill in every method, so the methods' spread doesn't show this error. VASP repeated three of them in all but RPBE, and was a further 0.05 to 0.36 eV uphill (2% to 13% of the error). In rev-vdW-DF2, 93 differences between them of over 0.3 eV (5.1 on average) were 15% off, and 95% had the right sign. So rev-vdW-DF2 missed our pass mark (0.5 eV and 15%). For 3 that burn two precursors' ligands, the mean absolute error was 5.53 eV (8.9% of the mean size) in rev-vdW-DF2, 4.46 (7.1%) in r²SCAN+rVV10, 5.67 (9.1%) in optB88-vdW and 4.88 (7.8%) in RPBE. So rev-vdW-DF2 missed our pass mark (the same).", "Against 15 barriers of small molecules on Ru, Rh, Ir and NiAl, derived from measurements (three are those of functionals that match molecular beams, one of them RPBE), the mean absolute error was 0.41 eV (46% of the mean size) in rev-vdW-DF2, 0.50 (55%) in r²SCAN+rVV10, 0.35 (39%) in optB88-vdW and 0.16 (18%) in RPBE. On average rev-vdW-DF2 put the 7 from the gas 0.56 eV (77%) too low, the 5 splittings on the surface 0.29 eV (31%) too low and the 3 recombinations 0.28 eV (22%) too high. In rev-vdW-DF2, 29 differences between them of over 0.2 eV (0.87 on average) were 58% off, and 86% had the right sign. So rev-vdW-DF2 missed our pass mark (0.2 eV and 25%, with differences under 50% off and 85% right in sign). RPBE met it. Trends between faces are barely tested. No measured case had a halogen, a precursor or a large ligand, or was on Mo or a silicide.", "Against 9 binding energies of H, O and small molecules on Ru, Rh and Ir, derived from measurements, the mean absolute error was 0.33 eV (29% of the mean size) in rev-vdW-DF2, 0.49 (43%) in r²SCAN+rVV10, 0.33 (29%) in optB88-vdW and 0.29 (25%) in RPBE. In rev-vdW-DF2, all of them were too strong. RPBE's error is mostly that of NH₃ and two alkanes, which it binds too weakly or not at all. In rev-vdW-DF2, 7 differences between them of over 0.2 eV (0.61 on average) were 25% off, and 100% had the right sign. So rev-vdW-DF2 missed our pass mark (0.2 eV and 25%, with differences under 50% off and 85% right in sign). Trends between faces are barely tested. No measured case had a halogen, a precursor or a large ligand, or was on Mo or a compound."], "this_network": {"fragments": 89, "steps": {"with a saddle": 122, "with no saddle on their lowest proposed path": 6, "with an estimated top": 4}, "layers": 17}, "how_steps_are_given": "Each functional's list is the reaction energy and the barrier (electronic, in eV), and log10 of the rate constant per second at 200, 300 and 400 °C. All are for the bare face, and count from reactants that lie apart, so crowding changes them. A rate is the constant times each reactant's coverage, and a landing's is for one site at its dose's pressure. The bonds and the prefactor are rev-vdW-DF2's, and the prefactor goes with the electronic barrier at 300 °C. The lists of fastest steps rank only scissions, chosen transfers and desorption, and not additions or most other reverse steps, which may be faster.", "cycle": {"simulation": "rev-vdW-DF2's at 400 °C", "outcome": "no growth of Mo5Si3, with solid Si3N4 favoured", "route": "A closed route for one unit of film, which doesn't run at any useful rate. It's pieced together from the commonest steps in any of that simulation's cycles, with a preference for taking up a co-reactant and for ordinary by-products.", "net": {"reaction": "5 Mo((CH3)3CN)2(N(CH3)2)2(g) + Si3H8(g) → Mo5Si3(s) + 10 CH3C(CH2)CH3(g) + 20 HCN(g) + 29 H2(g)", "electronic energy, and free energy at 200, 300 and 400 °C with each gas at 1 bar, in eV": {"rev-vdW-DF2": [40.74, -2.31, -9.71, -17.17], "r²SCAN+rVV10": [44.71, 1.66, -5.74, -13.2], "optB88-vdW": [40.81, -2.24, -9.64, -17.1], "RPBE": [32.56, -10.48, -17.89, -25.34]}, "agreement": "The functionals agree on the sign at 300 °C, where they differ by up to 12.15 eV, or 113% of its mean size.", "by_other_methods": {"about": "Enthalpy at 298 K, partly from measurement. The gases and the solid's free atoms are in each method, in Gaussians, with rev-vdW-DF2's vibrations. The atoms condense by their elements' measured enthalpies of sublimation (CRC Handbook, 2000), and a compound forms from its elements in rev-vdW-DF2. It has no spin–orbit coupling, whose lowering of a heavy atom would put deposition further downhill. No rate or simulation uses it. Against the tabulated enthalpies of 12 reductions of gaseous halides and oxides by H₂, the mean absolute error was 0.46 eV (20% of the mean size) in ωB97M-V, 0.55 (23%) in ωB97M(2) and 0.35 (15%) in CCSD(T). So ωB97M-V missed our pass mark (0.5 eV and 15%). On the 26 reactions by which the slabs' methods were checked, the mean absolute error was 0.72 eV (21% of the mean size) in ωB97M-V, 0.85 (25%) in ωB97M(2) and 0.32 (9.4%) in CCSD(T). On the 3 that burn ligands, the mean absolute error was 1.68 eV (2.7% of the mean size) in ωB97M-V, 1.68 (2.7%) in ωB97M(2) and 0.32 (2.1%) in CCSD(T) (on the 1 that gave a value). No scored case had Rh or Ir.", "enthalpy_at_25_°C_eV": {"ωB97M-V": 25.06, "ωB97M(2)": 28.54}}}, "doses": [{"dose": "Mo((CH3)3CN)2(N(CH3)2)2", "sum": "5 Mo((CH3)3CN)2(N(CH3)2)2(g) + 3 Si* → Mo5Si3(s) + 10 CH3C(CH2)CH3(g) + 20 HCN(g) + 25 H2(g)", "steps": [{"step": "Mo((CH3)3CN)2(N(CH3)2)2(g) → Mo((CH3)3CN)2(N(CH3)2)2*", "times": "5", "rev-vdW-DF2": [-2.28, 0.0, 3.7, 3.6, 3.6], "r²SCAN+rVV10": [-2.6, 0.0, 3.7, 3.6, 3.6], "optB88-vdW": [-2.44, 0.0, 3.7, 3.6, 3.6], "RPBE": [0.24, 0.24, -9.9, -9.1, -8.6]}, {"step": "Mo((CH3)3CN)2(N(CH3)2)2* → Mo((CH3)3CN)2(N(CH3)2)* + N(CH3)2*", "times": "5", "note": "Its lowest proposed path had no saddle. Any further barrier is the height of a pose on that path over the lowest one.", "rev-vdW-DF2": [-1.38, 8.2, 8.9, 9.3], "r²SCAN+rVV10": [-1.34, 0.37, 8.4, 9.0, 9.4], "optB88-vdW": [-1.28, 0.41, 7.9, 8.6, 9.1], "RPBE": [-0.44, 0.77, 4.0, 5.4, 6.4], "log10_prefactor": 12.2}, {"step": "Mo((CH3)3CN)2(N(CH3)2)* → Mo((CH3)3CN)(N(CH3)2)* + (CH3)3CN*", "times": "5", "rev-vdW-DF2": [-1.6, 0.16, 11.6, 11.9, 12.0], "r²SCAN+rVV10": [-1.74, 0.05, 12.7, 12.7, 12.8], "optB88-vdW": [-1.46, 0.18, 11.4, 11.7, 11.9], "RPBE": [-0.98, 0.36, 9.4, 10.1, 10.5], "bonds_at_the_saddle": "Mo–N 2.74 Å", "log10_prefactor": 13.2}, {"step": "Mo((CH3)3CN)(N(CH3)2)* → Mo(N(CH3)2)* + (CH3)3CN*", "times": "5", "note": "Its lowest proposed path had no saddle. Any further barrier is the height of a pose on that path over the lowest one.", "rev-vdW-DF2": [-0.04, 0.42, 10.4, 11.4, 12.0], "r²SCAN+rVV10": [-0.02, 0.48, 9.7, 10.8, 11.5], "optB88-vdW": [-0.06, 0.33, 11.3, 12.1, 12.7], "RPBE": [-0.7, 0.0, 13.0, 13.1, 13.1], "log10_prefactor": 15.0}, {"step": "(CH3)3CN* → CH3C(CH2)(CH3)N* + H*", "times": "10", "rev-vdW-DF2": [0.05, 1.62, -3.8, -1.0, 0.9], "r²SCAN+rVV10": [0.02, 1.71, -4.8, -1.9, 0.2], "optB88-vdW": [0.08, 1.66, -4.3, -1.4, 0.6], "RPBE": [0.12, 1.77, -5.5, -2.4, -0.2], "bonds_at_the_saddle": "C–H 2.17 Å", "log10_prefactor": 13.2}, {"step": "CH3C(CH2)(CH3)N* → CH3C(CH2)CH3* + N*", "times": "10", "rev-vdW-DF2": [-0.22, 1.01, 3.7, 5.5, 6.8], "r²SCAN+rVV10": [-0.3, 1.05, 3.2, 5.1, 6.5], "optB88-vdW": [-0.25, 0.96, 4.3, 6.0, 7.2], "RPBE": [-0.5, 0.77, 6.2, 7.6, 8.6], "bonds_at_the_saddle": "C–N 2.49 Å", "log10_prefactor": 14.4}, {"step": "CH3C(CH2)CH3* → CH3C(CH2)CH3(g)", "times": "10", "rev-vdW-DF2": [1.36, 1.36, 4.0, 6.3, 8.0], "r²SCAN+rVV10": [1.5, 1.5, 2.5, 5.1, 7.0], "optB88-vdW": [1.37, 1.37, 3.9, 6.3, 7.9], "RPBE": [0.46, 0.46, 13.0, 13.1, 13.1], "log10_prefactor": 18.3}, {"step": "Mo(N(CH3)2)* → Mo(CH3NCH2)* + H*", "times": "5", "rev-vdW-DF2": [0.07, 0.8, 5.8, 7.0, 7.9], "r²SCAN+rVV10": [0.11, 0.89, 4.8, 6.2, 7.2], "optB88-vdW": [0.14, 0.87, 5.0, 6.4, 7.3], "RPBE": [0.66, 0.92, 4.5, 5.9, 7.0], "bonds_at_the_saddle": "C–H 1.66 Å", "log10_prefactor": 14.0}, {"step": "Mo(CH3NCH2)* → Mo* + CH3NCH2*", "times": "5", "rev-vdW-DF2": [0.02, 1.53, -2.9, -0.1, 1.8], "r²SCAN+rVV10": [-0.03, 1.6, -3.7, -0.8, 1.3], "optB88-vdW": [0.01, 1.54, -3.0, -0.2, 1.8], "RPBE": [0.03, 1.52, -2.9, -0.1, 1.9], "bonds_at_the_saddle": "Mo–N 3.74 Å", "log10_prefactor": 13.3}, {"step": "Mo* → Mo(s)", "times": "5", "reaction_energy_eV": {"rev-vdW-DF2": -1.62, "r²SCAN+rVV10": -1.6, "optB88-vdW": -1.6, "RPBE": -1.41}}, {"step": "3 Mo(s) + Si* → Mo3Si(s)", "times": "5/3", "reaction_energy_eV": {"rev-vdW-DF2": -1.43, "r²SCAN+rVV10": -1.61, "optB88-vdW": -1.33, "RPBE": -1.43}}, {"step": "5/4 Mo3Si(s) + Si* → 3/4 Mo5Si3(s)", "times": "4/3", "reaction_energy_eV": {"rev-vdW-DF2": -0.93, "r²SCAN+rVV10": -1.01, "optB88-vdW": -0.9, "RPBE": -0.94}}, {"step": "Mo(N(CH3)2)* + N(CH3)2* → Mo(N(CH3)2)2*", "times": "5", "rev-vdW-DF2": [0.45, 0.98, 2.9, 4.7, 6.0], "r²SCAN+rVV10": [0.46, 1.01, 2.6, 4.5, 5.8], "optB88-vdW": [0.49, 0.96, 3.2, 5.0, 6.2], "RPBE": [0.73, 0.85, 4.4, 5.9, 7.0], "bonds_at_the_saddle": "Mo–N 3.44 Å", "log10_prefactor": 13.4}, {"step": "Mo(N(CH3)2)2* → Mo(CH3NCH2)(N(CH3)2)* + H*", "times": "5", "rev-vdW-DF2": [-0.5, 0.58, 7.9, 8.8, 9.4], "r²SCAN+rVV10": [-0.48, 0.65, 7.2, 8.2, 8.9], "optB88-vdW": [-0.49, 0.64, 7.3, 8.3, 9.0], "RPBE": [-0.46, 0.64, 7.3, 8.3, 9.0], "bonds_at_the_saddle": "C–H 1.59 Å", "log10_prefactor": 13.9}, {"step": "Mo(CH3NCH2)(N(CH3)2)* → Mo(N(CH3)2)* + CH3NCH2*", "times": "5", "rev-vdW-DF2": [-0.23, 2.5, 4.4, 5.7], "r²SCAN+rVV10": [-0.32, 1.04, 2.2, 4.1, 5.5], "optB88-vdW": [-0.23, 1.03, 2.3, 4.2, 5.6], "RPBE": [0.97, 2.9, 4.8, 6.0], "bonds_at_the_saddle": "Mo–N 2.66 Å", "log10_prefactor": 13.3}, {"step": "CH3NCH2* → CH3NCH* + H*", "times": "10", "rev-vdW-DF2": [0.13, 1.14, 3.3, 5.3, 6.6], "r²SCAN+rVV10": [0.14, 1.23, 2.4, 4.5, 6.0], "optB88-vdW": [0.17, 1.18, 3.0, 5.0, 6.4], "RPBE": [0.13, 1.13, 3.5, 5.4, 6.7], "bonds_at_the_saddle": "C–H 1.90 Å", "log10_prefactor": 15.3}, {"step": "CH3NCH* → CH3NC* + H*", "times": "10", "rev-vdW-DF2": [0.4, 1.25, 2.8, 4.9, 6.5], "r²SCAN+rVV10": [0.39, 1.34, 1.8, 4.2, 5.8], "optB88-vdW": [1.2, 3.3, 5.4, 6.8], "RPBE": [0.21, 0.87, 6.9, 8.3, 9.3], "bonds_at_the_saddle": "C–H 1.72 Å", "log10_prefactor": 16.0}, {"step": "CH3NC* → CH2NC* + H*", "times": "10", "rev-vdW-DF2": [0.05, 0.86, 4.9, 6.2, 7.1], "r²SCAN+rVV10": [0.1, 0.94, 4.0, 5.4, 6.5], "optB88-vdW": [0.05, 0.87, 4.8, 6.1, 7.1], "RPBE": [-0.07, 0.84, 5.1, 6.3, 7.2], "bonds_at_the_saddle": "C–H 1.66 Å", "log10_prefactor": 13.7}, {"step": "CH2NC* → CN* + CH2*", "times": "10", "rev-vdW-DF2": [-0.47, 1.17, 0.2, 2.3, 3.8], "r²SCAN+rVV10": [-0.66, 1.13, 0.8, 2.8, 4.2], "optB88-vdW": [-0.51, 1.15, 0.5, 2.5, 4.0], "RPBE": [-0.35, 1.4, -2.2, 0.3, 2.1], "bonds_at_the_saddle": "N–C 2.04 Å", "log10_prefactor": 12.7}, {"step": "CH2* → CH* + H*", "times": "10", "rev-vdW-DF2": [-0.2, 0.59, 7.9, 8.8, 9.4], "r²SCAN+rVV10": [-0.19, 0.61, 7.6, 8.6, 9.2], "optB88-vdW": [-0.17, 0.64, 7.3, 8.3, 9.0], "RPBE": [-0.02, 0.67, 7.0, 8.0, 8.8], "bonds_at_the_saddle": "C–H 1.60 Å", "log10_prefactor": 13.9}, {"step": "CN* + H* → HCN*", "times": "10", "rev-vdW-DF2": [0.18, 1.22, 0.3, 2.5, 4.1], "r²SCAN+rVV10": [0.21, 1.3, -0.5, 1.9, 3.5], "optB88-vdW": [0.27, 1.29, -0.4, 1.9, 3.6], "RPBE": [0.36, 1.23, 0.2, 2.4, 4.0], "bonds_at_the_saddle": "C–H 1.39 Å", "log10_prefactor": 13.3}, {"step": "CH* + N* → HCN*", "times": "10", "rev-vdW-DF2": [0.75, 1.57, -3.5, -0.5, 1.5], "r²SCAN+rVV10": [0.85, 1.73, -5.2, -1.9, 0.3], "optB88-vdW": [0.79, 1.64, -4.2, -1.1, 1.0], "RPBE": [0.76, 1.64, -4.2, -1.1, 1.0], "bonds_at_the_saddle": "C–N 1.86 Å", "log10_prefactor": 13.3}, {"step": "HCN* → HCN(g)", "times": "20", "rev-vdW-DF2": [1.65, 1.65, -0.3, 2.7, 4.8], "r²SCAN+rVV10": [1.77, 1.77, -1.5, 1.7, 3.9], "optB88-vdW": [1.55, 1.55, 0.8, 3.6, 5.5], "RPBE": [0.86, 0.86, 8.2, 9.7, 10.7], "log10_prefactor": 17.3}, {"step": "2 H* → H2*", "times": "25", "note": "Its top is the highest of several saddles.", "rev-vdW-DF2": [1.01, 1.18, 2.1, 4.3, 6.0], "r²SCAN+rVV10": [1.17, 1.29, 0.9, 3.4, 5.2], "optB88-vdW": [0.96, 1.14, 2.5, 4.7, 6.3], "RPBE": [0.86, 1.11, 2.8, 5.0, 6.5], "bonds_at_the_saddle": "H–H 0.76 Å", "log10_prefactor": 14.8}, {"step": "H2* → H2(g)", "times": "25", "rev-vdW-DF2": [0.06, 0.06, 11.4, 11.4, 11.3], "r²SCAN+rVV10": [0.05, 0.05, 11.5, 11.4, 11.4], "optB88-vdW": [0.07, 0.07, 11.3, 11.2, 11.2], "RPBE": [-0.01, 0.0, 12.2, 12.0, 11.8], "log10_prefactor": 11.9}]}, {"dose": "Si3H8", "sum": "Si3H8(g) → 4 H2(g) + 3 Si*", "steps": [{"step": "Si3H8(g) → SiH2SiH2SiH2* + 2 H*", "note": "No minimum was found for Si3H8*, whose pieces stand for it.", "rev-vdW-DF2": [-3.7, 0.0, 4.9, 4.9, 4.8], "r²SCAN+rVV10": [-3.93, 0.0, 4.9, 4.9, 4.8], "optB88-vdW": [-3.52, 0.0, 4.9, 4.9, 4.8], "RPBE": [-2.33, 0.0, 4.9, 4.9, 4.8]}, {"step": "SiH2SiH2SiH2* → SiH2SiH2* + SiH2*", "rev-vdW-DF2": [0.22, 0.85, 3.9, 5.5, 6.5], "r²SCAN+rVV10": [0.21, 0.76, 4.9, 6.2, 7.2], "optB88-vdW": [0.24, 1.05, 1.7, 3.7, 5.0], "RPBE": [0.21, 0.92, 3.2, 4.9, 6.0], "bonds_at_the_saddle": "Si–Si 2.85 Å", "log10_prefactor": 12.9}, {"step": "SiH2SiH2* → 2 SiH2*", "rev-vdW-DF2": [-0.08, 0.25, 10.2, 10.6, 10.9], "r²SCAN+rVV10": [-0.02, 0.22, 10.5, 10.8, 11.1], "optB88-vdW": [-0.13, 0.37, 8.9, 9.5, 9.9], "RPBE": [-0.04, 0.36, 9.0, 9.6, 10.0], "bonds_at_the_saddle": "Si–Si 2.94 Å", "log10_prefactor": 12.8}, {"step": "SiH2* → SiH* + H*", "times": "3", "rev-vdW-DF2": [-0.3, 0.32, 9.5, 10.0, 10.4], "r²SCAN+rVV10": [0.19, 10.9, 11.2, 11.4], "optB88-vdW": [-0.24, 0.39, 8.8, 9.4, 9.9], "RPBE": [-0.25, 0.24, 10.3, 10.7, 10.9], "bonds_at_the_saddle": "Si–H 1.88 Å", "log10_prefactor": 12.8}, {"step": "SiH* → Si* + H*", "times": "3", "rev-vdW-DF2": [0.0, 0.35, 9.8, 10.4, 10.8], "r²SCAN+rVV10": [0.0, 0.4, 9.2, 9.9, 10.4], "optB88-vdW": [0.08, 0.36, 9.7, 10.3, 10.7], "RPBE": [-0.04, 0.26, 10.7, 11.2, 11.5], "bonds_at_the_saddle": "Si–H 2.01 Å", "log10_prefactor": 13.5}, {"step": "2 H* → H2*", "times": "4", "values": "as above"}, {"step": "H2* → H2(g)", "times": "4", "values": "as above"}]}]}, "competing_reactions": {"fastest_steps_of_each_reactant_and_ligand": {"Mo((CH3)3CN)2(N(CH3)2)2*": [{"step": "Mo((CH3)3CN)2(N(CH3)2)2* → Mo((CH3)3CN)2(N(CH3)2)* + N(CH3)2*", "values": "as above"}, {"step": "Mo((CH3)3CN)2(N(CH3)2)2* → Mo(CH3C(CH2)(CH3)N)((CH3)3CN)(N(CH3)2)2* + H*", "rev-vdW-DF2": [-0.4, 1.08, 2.3, 4.1, 5.3], "r²SCAN+rVV10": [-0.46, 1.14, 1.6, 3.5, 4.8], "optB88-vdW": [-0.18, 1.17, 1.3, 3.2, 4.6], "RPBE": [1.19, 1.46, -1.7, 0.7, 2.4], "bonds_at_the_saddle": "C–H 1.58 Å", "log10_prefactor": 13.5}, {"step": "Mo((CH3)3CN)2(N(CH3)2)2* → Mo((CH3)3CN)2(N(CH3)2)2(g)", "rev-vdW-DF2": [2.28, 2.28, -0.3, 3.7, 6.4], "r²SCAN+rVV10": [2.6, 2.6, -3.8, 0.8, 4.0], "optB88-vdW": [2.44, 2.44, -2.0, 2.3, 5.3], "RPBE": [-0.24, 0.0, 13.0, 13.1, 13.1], "log10_prefactor": 23.7}], "(CH3)3CN*": [{"step": "(CH3)3CN* → CH3C(CH2)(CH3)N* + H*", "values": "as above"}], "N(CH3)2*": [{"step": "N(CH3)2* → CH3NCH2* + H*", "rev-vdW-DF2": [-0.28, 1.46, -1.0, 1.5, 3.2], "r²SCAN+rVV10": [-0.34, 1.46, -1.1, 1.4, 3.2], "optB88-vdW": [-0.23, 1.58, -2.3, 0.4, 2.3], "RPBE": [-0.11, 1.4, -0.4, 2.0, 3.7], "bonds_at_the_saddle": "C–H 1.42 Å", "log10_prefactor": 14.3}]}, "the_precursor_alone": {"about": "One dose and purge of the precursor on the clean face at 400 °C, in rev-vdW-DF2's simulation.", "gases_given_off_less_taken_up_per_nm2": {"H2(g)": 30, "HCN(g)": 16, "CH3C(CH2)CH3(g)": 15, "Mo((CH3)3CN)2(N(CH3)2)2(g)": -7.5, "CH3NCH2(g)": 5.6, "C2H2(g)": 0.0096}, "left_on_each_nm2": {"N*": 7.5, "CCC*": 0.71, "CN*": 0.2}, "one_of_its_routes": "1/4 Mo5Si3(s) + Mo((CH3)3CN)2(N(CH3)2)2(g) → 3/4 Mo3Si(s) + 2 CH3C(CH2)CH3(g) + 2 CH3NCH2(g) + 2 H2(g) + 2 N*", "steps": [{"step": "Mo((CH3)3CN)2(N(CH3)2)2(g) → Mo((CH3)3CN)2(N(CH3)2)2*", "values": "as above"}, {"step": "Mo((CH3)3CN)2(N(CH3)2)2* → Mo((CH3)3CN)2(N(CH3)2)* + N(CH3)2*", "values": "as above"}, {"step": "Mo((CH3)3CN)2(N(CH3)2)* → Mo((CH3)3CN)(N(CH3)2)* + (CH3)3CN*", "values": "as above"}, {"step": "Mo((CH3)3CN)(N(CH3)2)* → Mo(N(CH3)2)* + (CH3)3CN*", "values": "as above"}, {"step": "(CH3)3CN* → CH3C(CH2)(CH3)N* + H*", "times": "2", "values": "as above"}, {"step": "CH3C(CH2)(CH3)N* → CH3C(CH2)CH3* + N*", "times": "2", "values": "as above"}, {"step": "CH3C(CH2)CH3* → CH3C(CH2)CH3(g)", "times": "2", "values": "as above"}, {"step": "Mo(N(CH3)2)* → Mo(CH3NCH2)* + H*", "values": "as above"}, {"step": "Mo(CH3NCH2)* → Mo* + CH3NCH2*", "values": "as above"}, {"step": "Mo* → Mo(s)", "values": "as above"}, {"step": "Mo(N(CH3)2)* + N(CH3)2* → Mo(N(CH3)2)2*", "values": "as above"}, {"step": "Mo(N(CH3)2)2* → Mo(CH3NCH2)(N(CH3)2)* + H*", "values": "as above"}, {"step": "Mo(CH3NCH2)(N(CH3)2)* → Mo(N(CH3)2)* + CH3NCH2*", "values": "as above"}, {"step": "CH3NCH2* → CH3NCH2(g)", "times": "2", "rev-vdW-DF2": [2.3, 2.3, -5.1, -1.0, 1.9], "r²SCAN+rVV10": [2.45, 2.45, -6.7, -2.4, 0.7], "optB88-vdW": [2.28, 2.28, -4.9, -0.9, 2.0], "RPBE": [1.19, 1.19, 6.8, 8.8, 10.2], "log10_prefactor": 19.2}, {"step": "2 H* → H2*", "times": "2", "values": "as above"}, {"step": "H2* → H2(g)", "times": "2", "values": "as above"}, {"step": "3/4 Mo5Si3(s) → 5/4 Mo3Si(s) + Si*", "times": "3/5", "reaction_energy_eV": {"rev-vdW-DF2": 0.93, "r²SCAN+rVV10": 1.01, "optB88-vdW": 0.9, "RPBE": 0.94}}, {"step": "5/3 Mo(s) + Si* → 1/3 Mo5Si3(s)", "times": "3/5", "reaction_energy_eV": {"rev-vdW-DF2": -1.21, "r²SCAN+rVV10": -1.34, "optB88-vdW": -1.14, "RPBE": -1.21}}]}, "by_thermodynamics": {"about": "Each reactant's most favourable overall reaction by itself or with the film, whatever its rate, among the calculated solids and this network's gases, by rev-vdW-DF2's free energy at 300 °C.", "Mo((CH3)3CN)2(N(CH3)2)2": {"reaction": "19/7 Mo5Si3(s) + Mo((CH3)3CN)2(N(CH3)2)2(g) → 18/7 MoSi2(s) + Si3N4(s) + 12 MoC(s) + 15 H2(g)", "electronic energy, and free energy at 200, 300 and 400 °C with each gas at 1 bar, in eV": {"rev-vdW-DF2": [-3.82, -13.99, -15.39, -16.83], "r²SCAN+rVV10": [-2.81, -12.99, -14.38, -15.83], "optB88-vdW": [-3.96, -14.14, -15.53, -16.98], "RPBE": [1.77, -8.41, -9.8, -11.25]}, "agreement": "The functionals agree on the sign at 300 °C, where they differ by up to 5.73 eV, or 42% of its mean size."}, "Si3H8": {"reaction": "3/7 Mo5Si3(s) + Si3H8(g) → 15/7 MoSi2(s) + 4 H2(g)", "electronic energy, and free energy at 200, 300 and 400 °C with each gas at 1 bar, in eV": {"rev-vdW-DF2": [-2.48, -3.83, -4.08, -4.33], "r²SCAN+rVV10": [-2.49, -3.85, -4.09, -4.35], "optB88-vdW": [-1.86, -3.22, -3.46, -3.72], "RPBE": [-1.88, -3.23, -3.48, -3.73]}, "agreement": "The functionals agree on the sign at 300 °C, where they differ by up to 0.63 eV, or 17% of its mean size."}}, "decomposition_in_the_gas": {"method": "Single points in Gaussian bases in our DFT code, on PBE0-D3(BJ) structures, for the single steps that a search with the learned potential OrbMol-v2 found likeliest. Saddles have transition-state theory's rates, and bonds that break without one a ceiling, from rejoining at every collision. The rates are for 10 Pa of the vapour in 100 Pa of N2, and are forward ones alone, so less is lost where the products rejoin. Surfaces, chains and routes of several steps aren't counted, and can be far faster. Against 5 measured rates of silanes' and aluminium alkyls' eliminations at high pressure, the rates were off by a mean factor of 18.1 in ωB97M-V, 19.8 in PBE0-D3(BJ) and 86.0 in r²SCAN-D4. As free-energy barriers, in ωB97M-V, 8 differences between them of over 0.2 eV (0.68 on average) were 29% off, and 100% had the right sign. So ωB97M-V missed our pass mark (tenfold, with differences under 50% off and 85% right in sign). No transition metal's rate was checked, nor the slowing at low pressure. These rates aren't in the simulation.", "Mo((CH3)3CN)2(N(CH3)2)2": {"fastest_at_400_°C": "Mo((CH3)3CN)2(N(CH3)2)2 → Mo(CH3C(CH3)N)((CH3)3CN)(N(CH3)2)2 + CH3", "log10 of a ceiling on the calculated channels' forward rate per second at 200, 300 and 400 °C": {"ωB97M-V": [-6.4, -2.9, 0.1], "PBE0-D3(BJ)": [-5.2, -2.0, 0.5], "r²SCAN-D4": [-5.2, -1.6, 1.5], "ωB97M(2)": [-6.3, -3.0, -0.6]}}, "Si3H8": {"fastest_at_400_°C": "Si3H8 → SiH3SiH + SiH4", "log10 of a ceiling on the calculated channels' forward rate per second at 200, 300 and 400 °C": {"ωB97M-V": [-6.4, -2.3, 0.6], "PBE0-D3(BJ)": [-8.8, -4.2, -1.2], "r²SCAN-D4": [-8.9, -4.2, -1.1], "ωB97M(2)": [-6.9, -2.7, 0.2], "CCSD(T)": [-7.0, -2.7, 0.2]}}}}, "simulated_growth": {"about": "Simulated every 25 °C. Growth is the metal's atoms a nm² in the last cycle, and counts from 0.15. It's unlimited, as in chemical vapour deposition, if it's over 30 or if a dose of the precursor by itself still deposits over a quarter as much after 200 to 1,900 s of it, on the shared steps, which lack any traps or routes that this cycle's add. That deposit may then still be changing, by tenfold or more. What one reactant deposits otherwise is named at about that share, and etching is a net loss of the metal. Such rates assume an endless supply of gas. Self-limited growth needn't be saturated, since the cycle may clear the residues that stop a reactant by itself. A window is where growth is self-limited, the metal's share of the deposit is within 9 at.% of the film's, the precursor doesn't go on depositing with its residues, and no foreign solid is named. One is named only if it's favoured at the end of every dose (in unlimited growth, of the precursor's), among the elements and the incomplete set of compounds, nearly all binary, that were calculated. The face also has to hold over one atom a nm² of each of its foreign elements, even if only in whole ligands, so a solid may be favoured within a window too. Of several, the one that gains most for each of its atoms is named, though another may be more stable. All four functionals put every checked deposition from a halide, a carbonyl or RuO4 too far uphill, by about half of its enthalpy's mean size, so a lack of growth, or etching, may be false even where they agree.", "doubt": "Any metal from the precursor by itself grows at this compound face's rates, though it would soon cover the face, so such growth may be false. The precursor's carbon has no sink in the model's main runs, so any that stays shuts the face, and limits the growth by assumption. A lack of deposition by the precursor alone, or a window's upper end, is therefore no sign that it's stable. In the other limit, if its carbon can also become graphite with no barrier, which may be too easy, the precursor alone first goes on depositing at 475 °C in rev-vdW-DF2. Only bare C atoms and chains become graphite, so any other fragments can jam the face, and delay that by over 100 K. Near or below the simulated amounts of N*, DFT's layers rebuild the face or react, so their saturation is unsure, and a real face may go on reacting.", "rev-vdW-DF2": {"outcomes": {"50 to 200 °C": "no growth of Mo5Si3, with solid SiC favoured", "225 to 450 °C": "no growth of Mo5Si3, with solid Si3N4 favoured", "475 to 500 °C": "unlimited growth, off the film's composition, with solid Si3N4 favoured; the precursor by itself deposits more if its residues can form MoN", "525 °C": "unlimited growth, off the film's composition, with solid Si3N4 favoured", "550 to 650 °C": "unlimited growth, off the film's composition, with solid C favoured"}, "°C": [100, 150, 200, 250, 300, 350, 400], "Mo in a cycle": [0, 0, 0.0066, 0.018, 0, 0, 0], "Si in a cycle": [0, 0, 0.013, 0.036, 0, 0, 0.0082], "Mo from the precursor alone, with no sink for its carbon": [0, 0, 0, 0.012, 0.012, 0, 0], "Mo from the precursor alone, if its residues can form solids, and its carbon graphite, with no barrier": [0, 0, 0, 0.018, 0.01, 0, 0], "still_changing_in_the_last_cycle": "225 to 300 and 500 °C", "earlier_cycles_that_did_grow_where_the_last_doesn't,_if_ten_or_more": {"275 °C": 17, "300 °C": 17, "325 °C": 14, "350 °C": 11}, "C left in broken ligands by its first dose": [1.6, 0.53, 1.6, 2.5, 1.6, 1.6, 2.3], "at_400_°C_where_the_cycles_give_no_growth": {"left_on_each_nm2": {"Si*": 18, "N*": 13, "CCC*": 0.73}, "most_limiting_step": "2 N* → N2*, in the dose and purge of Si3H8. Its barrier on the bare face is 2.74 eV. Made ten times faster both ways, it raises the growth a few cycles later from 0.0041 to 0.036, the most of 30 tried that pile up no residue. Over the last 20 of 200 more cycles the mean growth is 0.038 with that haste, and 0.0041 without."}}, "r²SCAN+rVV10": {"outcomes": {"50 °C": "no growth of Mo5Si3, with solid Si3N4 favoured", "75 to 250 °C": "no growth of Mo5Si3, with solid SiC favoured", "275 to 525 °C": "no growth of Mo5Si3, with solid Si3N4 favoured", "550 °C": "unlimited growth, off the film's composition, with solid Si3N4 favoured", "575 °C": "unlimited growth, off the film's composition, with solid Si3N4 favoured; the precursor by itself deposits more if its residues can form MoN", "600 to 650 °C": "unlimited growth, off the film's composition, with solid Si3N4 favoured"}, "°C": [100, 150, 200, 250, 300, 350, 400], "Mo in a cycle": [0, 0, 0, 0.015, 0.0077, 0, 0], "Si in a cycle": [0, 0, 0, 0.029, 0.015, 0, 0], "Mo from the precursor alone, with no sink for its carbon": [0, 0, 0, 0, 0.014, 0, 0], "Mo from the precursor alone, if its residues can form solids, and its carbon graphite, with no barrier": [0, 0, 0, 0, 0.021, 0.018, 0], "still_changing_in_the_last_cycle": "275 to 325 and 575 °C", "earlier_cycles_that_did_grow_where_the_last_doesn't,_if_ten_or_more": {"325 °C": 11, "350 °C": 10}, "C left in broken ligands by its first dose": [1.5, 0.083, 0.22, 1.0, 1.1, 1.7, 1.5], "at_400_°C_where_the_cycles_give_no_growth": {"left_on_each_nm2": {"Si*": 18, "N*": 13, "CCC*": 0.57}, "most_limiting_step": "2 N* → N2*, in the dose and purge of Si3H8. Its barrier on the bare face is 2.97 eV. Made ten times faster both ways, it raises the growth a few cycles later from 5.9e-05 to 0.00018, the most of 20 tried that pile up no residue. Over the last 20 of 200 more cycles the mean growth is 0.00052 with that haste, and 5.9e-05 without."}}, "optB88-vdW": {"outcomes": {"50 to 100 °C": "no growth of Mo5Si3, with solid C favoured", "125 to 200 °C": "no growth of Mo5Si3, with solid SiC favoured", "225 to 475 °C": "no growth of Mo5Si3, with solid Si3N4 favoured", "500 °C": "unlimited growth, off the film's composition, with solid Si3N4 favoured", "525 to 550 °C": "unlimited growth, off the film's composition, with solid Si3N4 favoured; the precursor by itself deposits more if its residues can form MoN", "575 to 650 °C": "unlimited growth, off the film's composition, with solid Si3N4 favoured"}, "°C": [100, 150, 200, 250, 300, 350, 400], "Mo in a cycle": [0, 0, 0.014, 0.022, 0, 0, 0], "Si in a cycle": [0, 0, 0.029, 0.044, 0, 0, 0], "Mo from the precursor alone, with no sink for its carbon": [0, 0, 0, 0.026, 0.028, 0, 0], "Mo from the precursor alone, if its residues can form solids, and its carbon graphite, with no barrier": [0, 0, 0, 0.02, 0.023, 0, 0], "still_changing_in_the_last_cycle": "225 to 300 °C", "earlier_cycles_that_did_grow_where_the_last_doesn't,_if_ten_or_more": {"275 °C": 15, "300 °C": 16, "325 °C": 15, "350 °C": 11}, "C left in broken ligands by its first dose": [1.4, 0.45, 0.97, 1.6, 1.2, 0.98, 0.98], "at_400_°C_where_the_cycles_give_no_growth": {"left_on_each_nm2": {"Si*": 18, "N*": 14, "CCC*": 0.25}, "most_limiting_step": "2 N* → N2*, in the dose and purge of Si3H8. Its barrier on the bare face is 2.83 eV. Made ten times faster both ways, it raises the growth a few cycles later from 0.00072 to 0.0056, the most of 22 tried that pile up no residue. Over the last 20 of 200 more cycles the mean growth is 0.006 with that haste, and 0.00072 without."}}, "RPBE": {"outcomes": {"50 to 650 °C": "no growth of Mo5Si3"}, "°C": [100, 150, 200, 250, 300, 350, 400], "Mo in a cycle": [0, 0, 0, 0, 0, 0, 0], "Si in a cycle": [0, 0, 0, 0, 0, 0, 0], "Mo from the precursor alone, with no sink for its carbon": [0, 0, 0, 0, 0, 0, 0], "Mo from the precursor alone, if its residues can form solids, and its carbon graphite, with no barrier": [0, 0, 0, 0, 0, 0, 0], "C left in broken ligands by its first dose": [0, 0, 0, 0, 0, 0, 0], "at_400_°C_where_the_cycles_give_no_growth": {"left_on_each_nm2": {"Si*": 18}}}, "rev-vdW-DF2, if every adsorbate crowds every other": {"50 to 100 °C": "no growth of Mo5Si3", "125 to 425 °C": "no growth of Mo5Si3, with solid Si3N4 favoured", "450 °C": "no growth of Mo5Si3", "475 to 575 °C": "no growth of Mo5Si3; the precursor by itself deposits more if its residues can form MoN", "600 to 650 °C": "no growth of Mo5Si3"}}, "one_simulated_cycle": {"about": "Cycle 100 of rev-vdW-DF2's simulation at 400 °C, on each nm². Only the largest amounts are given.", "doses": [{"dose": "Mo((CH3)3CN)2(N(CH3)2)2", "gases_given_off_less_taken_up": {"H2(g)": 0.009, "CH3C(CH2)CH3(g)": 0.0082, "CH3NCH2(g)": 0.0078}, "left_after_its_purge": {"Si*": 18, "N*": 13, "CCC*": 0.73}, "change_in_solids": {}}, {"dose": "Si3H8", "gases_given_off_less_taken_up": {"H2(g)": 0.011}, "left_after_its_purge": {"Si*": 18, "N*": 13, "CCC*": 0.73}, "change_in_solids": {}}]}, "simulated_window_up_to_400_°C": {"rev-vdW-DF2": "none", "r²SCAN+rVV10": "none", "optB88-vdW": "none", "RPBE": "none", "agreement": "No functional has one.", "rev-vdW-DF2, if every adsorbate crowds every other": "none"}}